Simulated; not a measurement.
{"formula": "Li5OsO6", "space_group": "C2/m", "property": "electric field gradients and quadrupole couplings", "method": {"name": "r²SCAN", "program": "dft", "known_error": "These runs use the DFT code's usual PAW data, as the ground state did."}, "notes": ["The gradients are for atoms at rest. Vzz is the tensor's principal value of largest size. A coupling is the size of eQVzz/h, for the isotope's tabulated quadrupole moment Q (Stone, IAEA, INDC(NDS)-0833, 2021). A site's number counts its element's sites in the structure's order.", "Spin–orbit coupling is left out, which can move the gradients at and beside Os. In our tests it moved some heavy elements' by next to nothing, and Bi's in Bi₂Se₃ by over half.", "We haven't compared a gradient at Os with measurement, so the known error doesn't cover it.", "The gradients are those of the magnetic state, whose order, uneven filling of the orbitals or slight distortion can give a site a gradient or an asymmetry that the structure's symmetry forbids. Where it makes a site's atoms differ, the largest is given. An NQR line leaves out the hyperfine field of that order, which would split it.", "The gradient at Os depends on how its open d shell is filled, which spin–orbit coupling, left out here, can change. In our tests on four salts of Fe with nearly degenerate d orbitals, the splittings were mostly 1.6 to 3 times too large.", "The remaining notes are on the crystal's structure and ground state.", "The magnetic orders were compared without spin–orbit coupling, which is strong on Os, and can change which is lowest.", "r²SCAN can choose the wrong magnetic order, or give one to a crystal that really has none."], "caution": "Some of these results are doubtful; see the notes after them.", "structure": {"cell": {"a": 5.012, "b": 8.714, "c": 4.972, "beta": 109.59}, "sites": [["Li", "2a", 0, 0, 0], ["Li", "4g", 0, 0.3164, 0], ["Li", "4h", 0, 0.1706, 0.5], ["Os", "2d", 0, 0.5, 0.5], ["O", "4i", 0.2734, 0, 0.7253], ["O", "8j", 0.2329, 0.3452, 0.7372]], "relaxed_in": "r²SCAN", "starting_structure": "a calculated one from the Materials Project"}, "values": {"sites": {"Li1": {"Vzz_1e21_V_per_m2": 0.138, "asymmetry": 0.27, "isotope": "7Li", "quadrupole_coupling_size_MHz": 0.133, "highest_NQR_line_MHz": 0.068}, "Li2": {"Vzz_1e21_V_per_m2": -0.069, "asymmetry": 0.11, "isotope": "7Li", "quadrupole_coupling_size_MHz": 0.067, "highest_NQR_line_MHz": 0.034}, "Li3": {"Vzz_1e21_V_per_m2": -0.025, "asymmetry": 0.23, "isotope": "7Li", "quadrupole_coupling_size_MHz": 0.024, "highest_NQR_line_MHz": 0.012}, "Os": {"Vzz_1e21_V_per_m2": 12.2, "asymmetry": 0.01, "Vzz_axis": "at 13° to its shortest bond (to O)", "isotope": "189Os", "quadrupole_coupling_size_MHz": 253, "highest_NQR_line_MHz": 126}, "O1": {"Vzz_1e21_V_per_m2": 0.97, "asymmetry": 0.2, "isotope": "17O", "quadrupole_coupling_size_MHz": 0.6, "highest_NQR_line_MHz": 0.178}, "O2": {"Vzz_1e21_V_per_m2": 4.85, "asymmetry": 0.82, "isotope": "17O", "quadrupole_coupling_size_MHz": 3.0, "highest_NQR_line_MHz": 0.817}}}, "ground_state": {"method": "r²SCAN", "program": "dft", "energy_above_hull_meV_per_atom": 0, "magnetic_order": "antiferromagnetic"}, "notes_on_the_results": {"notes": ["By Löwdin's projections in the DFT code, Os's d orbitals hold 5.51 electrons, and dxy + dx²−y² − (dxz + dyz)/2 − dz² is +0.34, with z along the axis of Vzz. These counts move charge from anions to cations, so they compare only between sites with like neighbours, and to about 0.03 electron. A positive imbalance makes Vzz more positive, but uneven p orbitals, which aren't counted, often outweigh it.", "Where the asymmetry is near 1, Vzz's sign and axis say little.", "The remaining notes are on the crystal's structure and ground state.", "Without a U, the gap in r²SCAN of a compound with moments on an open d shell can be several times too narrow."]}, "run_times": {"this_property": ["r²SCAN single point with electric field gradients (24 atoms, 500 k-points, spin-polarised): 46 s on 16 vCPUs (Intel Xeon).", "r²SCAN single point (24 atoms, 500 k-points, spin-polarised): 47 s on 16 vCPUs (AMD EPYC).", "Together these used 25 vCPU-minutes."]}}